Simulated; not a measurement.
{"formula": "KMgF3", "space_group": "Pm-3m", "property": "relaxed structure and ground state", "method": {"name": "PBEsol", "program": "dft", "in_general": "The crystal is relaxed with density functional theory in a plane-wave PAW code, using PBEsol, a GGA functional, with spin. DFT starts from a learned potential's guess (PET-MAD or PET-OMat) where that lies near the starting structure, and from the starting structure too where the guess goes far. A few collinear magnetic orders are tried wherever a moment survives, and the relaxation keeps the starting symmetry unless such an order lowers it. All this is at 0 K, for perfectly ordered crystals, without zero-point energy, spin–orbit coupling, a Hubbard U or long-range dispersion forces."}, "structure": {"cell": {"a": 3.991}, "sites": [["K", "1a", 0, 0, 0], ["Mg", "1b", 0.5, 0.5, 0.5], ["F", "3c", 0, 0.5, 0.5]], "relaxed_in": "PBEsol", "starting_structure": "a measured one from the Crystallography Open Database", "before_relaxation": {"space_group": "Pm-3m", "cell": {"a": 3.99}, "sites": [["K", "1a", 0, 0, 0], ["Mg", "1b", 0.5, 0.5, 0.5], ["F", "3c", 0, 0.5, 0.5]]}}, "values": {"volume_Å3_per_atom": 12.72, "density_g_per_cm3": 3.14, "formation_energy_eV_per_atom": -3.295, "band_gap_eV": 7.11, "least_direct_gap_eV": 7.44, "magnetic_order": "none"}, "measured": ["Measured at an unlisted temperature: a = 3.990 Å (Chakhmouradian et al., Physics and Chemistry of Minerals, 2001; COD 9006966). The relaxed volume is 0.1% larger."], "notes_on_the_results": {"notes": ["Relaxed KMgF₃: space group Pm-3m, 5 atoms in the primitive cell, 12.72 Å³ per atom, 3.14 g/cm³", "Neighbours: K has 12 F at 2.82 Å [KF₁₂ cuboctahedron]. Mg has 6 F at 2.00 Å [MgF₆ octahedron]. F has 2 Mg at 2.00 Å (180° apart) and 4 K at 2.82 Å. The shortest K–Mg distance is 3.46 Å, K–K 3.99 Å and Mg–Mg 3.99 Å.", "Formation energy: −3.295 eV per atom, from bcc K (space group Im-3m), hcp Mg (space group P6_3/mmc) and F₂ molecules.", "Magnetism: no moments survive from a start with parallel spins.", "Band gap (PBEsol): 7.11 eV, indirect, from R to Γ. The least direct gap is 7.44 eV, at Γ."]}, "run_times": {"this_calculation": ["PBEsol single point, 2 runs (5 atoms): 1 s (686 k-points) and 3 s (128 k-points, spin-polarised) on 4 vCPUs (Intel Xeon).", "PBEsol relaxation (5 atoms, 128 k-points, 4 steps): 2 s on 4 vCPUs (Intel Xeon 6975P-C).", "PBEsol single point with band energies, 2 runs (5 atoms, 128 k-points): 1 s (bands at 44 k-points) and 1 s (bands at 4 k-points) on 4 vCPUs (Intel Xeon).", "Together these used 32 vCPU-seconds."]}}